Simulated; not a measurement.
{"formula": "C14H14S2", "space_group": "P2_1", "property": "refractive index and optical absorption", "method": {"name": "r²SCAN+rVV10 by independent particles, moved to HSE06's gap, without excitons, local fields, phonons or spin–orbit coupling", "program": "dft", "known_error": "In our tests on three crystals of molecules or rare-gas atoms the refractive index was 6 to 9% too high, partly because their relaxed cells are denser than the measured ones."}, "notes": ["The onsets rest on HSE06's gap, which is too narrow in such crystals, and leave out excitons, which lower a real edge and so take back much of that error, or reverse it. In our two tests, that gap lay 0.3 and 0.4 eV above the measured edge of absorption.", "Coordinates of k are in the reciprocal axes of the conventional cell.", "The remaining notes are on the crystal's structure and ground state.", "In a crystal of molecules, the gap in r²SCAN+rVV10 was typically 35 to 45% narrower than by G₀W₀ in our tests."], "values": {"refractive_index_at_long_wavelengths": 1.83, "electronic_permittivity": 3.34, "refractive_index_at_589_nm": 1.88, "refractive_index_at_589_nm_by_polarisation": {"at 13° from a": 1.83, "along b": 1.89, "at 16° from c": 1.92}, "birefringence_at_long_wavelengths": 0.073, "birefringence_at_589_nm": 0.084, "abbe_number": 22, "onset_of_direct_absorption_at_1_per_μm_eV": 4.59, "onset_above_band_gap_eV": 0.03, "onset_of_direct_absorption_at_10_per_μm_eV": 4.6, "direct_absorption_at_589_nm_per_μm": 0, "efficiency_of_an_ideal_solar_cell_0.5_μm_thick_by_direct_absorption_percent": 0.0}, "structure": {"cell": {"a": 7.353, "b": 5.654, "c": 14.558, "beta": 93.32}, "sites": [["C", "2a", 0.0186, 0, 0.4156], ["C", "2a", 0.0316, 0.0735, 0.6768], ["C", "2a", 0.1368, 0.6299, 0.3662], ["C", "2a", 0.1504, 0.4461, 0.6263], ["C", "2a", 0.1359, 0.0808, 0.1777], ["C", "2a", 0.1652, 0.844, 0.4123], ["C", "2a", 0.1753, 0.2322, 0.6734], ["C", "2a", 0.167, 0.1988, 0.0132], ["C", "2a", 0.1976, 0.0324, 0.0833], ["C", "2a", 0.2205, 0.1574, 0.9248], ["C", "2a", 0.2842, 0.8214, 0.0621], ["C", "2a", 0.3095, 0.9474, 0.9056], ["C", "2a", 0.3465, 0.9104, 0.4571], ["C", "2a", 0.341, 0.778, 0.9743], ["H", "2a", 0.037, 0.1667, 0.4518], ["H", "2a", -0.0077, 0.1325, 0.1747], ["H", "2a", 0.0511, 0.907, 0.7127], ["H", "2a", 0.0978, 0.3629, 0.0278], ["H", "2a", 0.1528, 0.9265, 0.2222], ["H", "2a", 0.1953, 0.2891, 0.8714], ["H", "2a", 0.2134, 0.2269, 0.21], ["H", "2a", 0.2485, 0.5049, 0.3632], ["H", "2a", 0.262, 0.5711, 0.6234], ["H", "2a", 0.3087, 0.688, 0.1151], ["H", "2a", 0.3336, 0.9631, 0.5288], ["H", "2a", 0.4038, 0.062, 0.4219], ["H", "2a", 0.4114, 0.6147, 0.9598], ["H", "2a", 0.4438, 0.7658, 0.455], ["S", "2a", 0.3876, 0.8745, 0.7955], ["S", "2a", 0.3971, 0.1839, 0.7262]], "relaxed_in": "r²SCAN+rVV10", "starting_structure": "a measured one from the Crystallography Open Database"}, "ground_state": {"method": "r²SCAN+rVV10", "program": "dft", "energy_above_hull_meV_per_atom": 123, "magnetic_order": "none"}, "notes_on_the_results": {"notes": ["Every transition is moved up by 0.81 eV, which makes the least direct gap 4.59 eV, as in HSE06. The band gap in HSE06 is 4.56 eV, and without phonons nothing is absorbed between the two.", "The transition across r²SCAN+rVV10's least direct gap, at a point near k = (0.5, 0.4, 0), is weak: its Kane energy 2|p|²/m is 0.45 eV, as a mean over polarisations. That is summed over the 2 transitions within about 0.03 eV of the lowest. The first transition at that point whose mean Kane energy is 1 eV or more lies 0.42 eV higher. But absorption is strong just above that gap, so the transition across the least direct gap doesn't describe the edge.", "Up to 12 eV, the mean ε₂, smoothed by 0.1 eV, has peaks of 4.5 at 5.2 eV, 4.4 at 6.2 eV and 2.0 at 8.1 eV.", "The remaining notes are on the crystal's structure and ground state.", "Its volume ends 6% smaller than in the measured structure from which it began. The calculation leaves out thermal and zero-point expansion."]}, "run_times": {"this_property": ["HSE06 single point with band energies (60 atoms, 8 k-points, bands at 8 k-points): 68 s on 16 vCPUs (Intel Xeon).", "r²SCAN+rVV10 single point with independent-particle optics (60 atoms, 32 k-points, 16-point k-mesh for the optics, 228 bands, k·p interpolation between the k-points): 36 s on 16 vCPUs (AMD EPYC).", "r²SCAN+rVV10 single point with independent-particle optics (60 atoms, 32 k-points, 1 k-point for the optics, 91 empty bands): 25 s on 16 vCPUs (AMD EPYC).", "Together these used 34 vCPU-minutes."]}}